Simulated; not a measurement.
{"formula": "C11H13N3O3", "space_group": "P2_1", "property": "relaxed structure and formation energy", "method": {"name": "r²SCAN+rVV10", "program": "dft", "known_error": "On molecular and organic crystals with hydrogen in our tests, none with a Hubbard U, it put 14 formation energies 0.1 eV per atom below their measured enthalpies, and made volumes 5% too small, on average. Its competing phases and elements may have used any of our builds. Put on one zero, their energies agreed within 0.13 meV per atom in nine of ten, but about one magnetic run in fifty ended in another state."}, "notes": ["The hull is built from a list of measured and predicted phases of these elements, in the same method. Most of those were relaxed by a learned potential and then loosely by DFT, which in a few left the potential's cell as it was.", "The formation energy leaves out zero-point energy, which matters with so much hydrogen.", "The cohesive energy is relative to free atoms, and not to free molecules.", "An organic compound can lie far above the hull and still keep, since its bonds change only over high barriers.", "The groups are judged by their atoms' distances, and leave out bonds to metals.", "A label such as C1 counts that element's sites, in the structure's order.", "The formation energy is relative to graphite, H₂ molecules, O₂ molecules and N₂ molecules.", "Our list of phases has no other structure of this formula, so none was compared.", "In a crystal of molecules, the gap in r²SCAN+rVV10 was typically 35 to 45% narrower than by G₀W₀ in our tests."], "structure": {"cell": {"a": 3.845, "b": 13.764, "c": 10.235, "beta": 93.92}, "sites": [["C", "2a", 0.0122, 0, 0.3929], ["C", "2a", 0.0806, 0.0818, 0.3201], ["C", "2a", 0.1407, 0.334, 0.0987], ["C", "2a", 0.1623, 0.4267, 0.1515], ["C", "2a", 0.2138, 0.8996, 0.2375], ["C", "2a", 0.2225, 0.0716, 0.1987], ["C", "2a", 0.2928, 0.2562, 0.1697], ["C", "2a", 0.2919, 0.1563, 0.116], ["C", "2a", 0.2932, 0.9767, 0.1585], ["C", "2a", 0.4511, 0.2769, 0.2934], ["C", "2a", 0.4611, 0.3718, 0.3381], ["H", "2a", -0.011, 0.2935, 0.5811], ["H", "2a", 0.0064, 0.3221, 0.004], ["H", "2a", 0.0262, 0.1522, 0.3606], ["H", "2a", 0.0478, 0.4886, 0.0984], ["H", "2a", 0.0969, 0.5075, 0.5124], ["H", "2a", 0.1861, 0.1926, 0.5994], ["H", "2a", 0.2658, 0.8257, 0.2077], ["H", "2a", 0.2949, 0.6676, 0.3558], ["H", "2a", 0.4185, 0.5647, 0.2994], ["H", "2a", 0.4129, 0.9637, 0.0674], ["H", "2a", 0.4127, 0.8887, 0.5665], ["H", "2a", 0.4307, 0.7209, 0.6443], ["H", "2a", 0.4699, 0.1795, 0.8326], ["O", "2a", 0.0201, 0.7238, 0.4441], ["O", "2a", 0.4273, 0.211, 0.9193], ["O", "2a", 0.4785, 0.6356, 0.3064], ["N", "2a", 0.0742, 0.9097, 0.3532], ["N", "2a", 0.3231, 0.4462, 0.2688], ["N", "2a", 0.354, 0.1347, 0.9965]], "relaxed_in": "r²SCAN+rVV10", "before_relaxation": {"source": "a measured one from the Crystallography Open Database", "space_group": "P2_1", "cell": {"a": 4.052, "b": 13.904, "c": 10.26, "beta": 94.72}, "sites": [["C", "2a", 0.0249, 0, 0.3873], ["C", "2a", 0.0944, 0.0811, 0.316], ["C", "2a", 0.1453, 0.3296, 0.0992], ["C", "2a", 0.1609, 0.4211, 0.1512], ["C", "2a", 0.2319, 0.9008, 0.2381], ["C", "2a", 0.238, 0.0704, 0.1979], ["C", "2a", 0.3065, 0.2545, 0.1684], ["C", "2a", 0.3083, 0.1542, 0.1153], ["C", "2a", 0.3108, 0.9768, 0.1597], ["C", "2a", 0.4677, 0.276, 0.2899], ["C", "2a", 0.4719, 0.3699, 0.3346], ["H", "2a", 0.0138, 0.2871, 0.5763], ["H", "2a", 0.0261, 0.3179, 0.017], ["H", "2a", 0.0448, 0.1433, 0.3473], ["H", "2a", 0.0509, 0.4715, 0.1026], ["H", "2a", 0.0749, 0.5087, 0.5329], ["H", "2a", 0.1647, 0.2012, 0.5961], ["H", "2a", 0.2819, 0.8376, 0.2103], ["H", "2a", 0.2969, 0.6644, 0.3518], ["H", "2a", 0.4101, 0.5779, 0.3065], ["H", "2a", 0.4131, 0.9656, 0.0811], ["H", "2a", 0.4145, 0.8835, 0.5827], ["H", "2a", 0.426, 0.7266, 0.6582], ["H", "2a", 0.4727, 0.1817, 0.8383], ["O", "2a", 0.0025, 0.7233, 0.443], ["O", "2a", 0.4441, 0.2101, 0.9209], ["O", "2a", 0.4596, 0.6352, 0.3104], ["N", "2a", 0.0898, 0.9103, 0.3506], ["N", "2a", 0.323, 0.4429, 0.2668], ["N", "2a", 0.3711, 0.1319, 0.9973]]}}, "values": {"formation_energy_eV_per_atom": -0.206, "energy_above_hull_meV_per_atom": 243, "cohesive_energy_eV_per_atom": 4.81, "band_gap_eV": 2.97, "gap_is_direct": false, "least_direct_gap_eV": 3.16, "density_g_per_cm3": 1.45, "volume_Å3_per_atom": 9.01, "magnetic_order": "none", "covalent_groups_of_non_metals_per_formula_unit": {"C11H9N3O": 1, "H2O": 2}, "dimensions_of_bonding": 0, "is_polar": true, "nearest_neighbours_Å": {"H–O": 0.98, "C–H": 1.08, "C–N": 1.3, "C–C": 1.38}, "neighbours": {"C1, C4, C5 and C11": "1 H at 1.09 Å, 1 N at 1.33 to 1.34 Å and 1 C at 1.38 to 1.39 Å (N–C–C 123 to 124°)", "C2, C3, C9 and C10": "1 H at 1.08 Å and 2 C at 1.38 to 1.40 Å (C–C–C 119 to 120°)", "C6 and C7": "3 C at 1.40 to 1.48 Å", "C8": "1 N at 1.30 Å and 2 C at 1.48 Å", "H1": "1 O at 0.99 Å, facing 1 N at 1.76 Å (O–H···N 167°)", "H2, H3, H4, H5, H7, H10, H11 and H12": "1 C at 1.08 to 1.09 Å", "H6, H8 and H13": "1 O at 0.98 to 1.01 Å, facing 1 O at 1.57 to 1.74 Å (O–H···O 173 to 176°)", "H9": "1 O at 1.00 Å, facing 1 N at 1.70 Å (O–H···N 173°)", "O1 and O3": "2 H at 0.98 to 1.00 Å (107° apart)", "O2": "1 H at 1.01 Å and 1 N at 1.36 Å", "N1 and N2": "2 C at 1.33 to 1.34 Å (117 to 118° apart)", "N3": "1 C at 1.30 Å and 1 O at 1.36 Å (C–N–O 116°)"}, "lowest_mixture_of_other_formulas": [{"formula": "NH3·H2O", "space_group": "Pbca", "share_of_atoms": 0.467, "formation_energy_eV_per_atom": -0.675}, {"formula": "C", "share_of_atoms": 0.35}, {"formula": "NH4CH2O2N", "space_group": "Ibam", "share_of_atoms": 0.183, "formation_energy_eV_per_atom": -0.731, "structure_is_from": "the Materials Project"}], "energy_above_that_mixture_meV_per_atom": 243}, "measured": ["Measured at 90 K: a = 4.052 Å, b = 13.904 Å, c = 10.260 Å and β = 94.72° (Argyle et al., CrystEngComm, 2013; COD 7209024). The relaxed volume is 6.2% smaller. In the measured cell, the relaxed fractional coordinates put every atom but H within 0.10 Å of its measured place, and every H within 0.24 Å. A measured place of H is often rough, above all where it was found with X-rays, which hardly see H and put it too near the atom that it is bonded to."], "notes_on_the_results": {"notes": ["DFT reaches this structure both by itself and after a learned potential has taken the relaxation's first steps. No distortion of lower symmetry was looked for, except any that an order of spins or orbitals brings, so the crystal may be unstable against one.", "Its volume ends 6% smaller than in the measured structure from which it began. The calculation leaves out thermal and zero-point expansion.", "The strongest bonds, judged by their lengths, form separate C₁₁H₉ON₃ and H₂O groups, and the shortest contact between those is H–O at 1.57 Å. Between atoms other than H it is O–O at 2.58 Å.", "No moments survive from a start with parallel spins.", "The band gap is indirect, from Γ to the zone-boundary point k = (0.5, 0, −0.5). The least direct gap lies at Γ. Here k is in the reciprocal axes of the conventional cell."]}, "run_times": {"relaxation_and_ground_state": ["The learned potential PET-MAD, first guess at the structure, which DFT may not use (60 atoms): 65 s on 4 vCPUs (AMD EPYC).", "r²SCAN+rVV10 single point, 2 runs (60 atoms, 20 k-points, spin-polarised): 13 to 20 s each on 16 vCPUs (AMD EPYC).", "r²SCAN+rVV10 relaxation, 5 runs (60 atoms): from 13 s (20 k-points, 2 steps) to 43 s (20 k-points, 14 steps) on 16 vCPUs (AMD EPYC), summing to 2.1 min.", "r²SCAN+rVV10 single point with band energies, 2 runs (60 atoms, 20 k-points): 16 s (bands at 20 k-points) and 33 s (bands at 55 k-points) on 16 vCPUs (AMD EPYC).", "Together these used 60 vCPU-minutes."]}}